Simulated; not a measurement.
{"formula": "MnSiO3", "space_group": "Pbcn", "property": "orbital make-up of the electronic states", "method": {"name": "r²SCAN+U (U = 1.7 eV on Mn), with Löwdin's projections of the states", "program": "our DFT code", "known_error": "In our tests on eleven compounds of Cr to Ni, VASP's U, which acts on other orbitals than our DFT code's, gave the d states 1 to 9 points more of the valence edge, in one made the lowest empty state another band's, and moved the d states' centre up by up to 0.4 eV and the anion's p down by up to 0.6 in the five where those were compared, while another choice of orbitals often changes a share by 10 to 60% of itself."}, "notes": ["Our DFT code projects the states on free atoms' orbitals, made orthogonal by Löwdin's method, and our own script averages over energy, so counts and shares are approximate.", "A shell's centre is the mean energy of the middle 80% of its filled states, over all its element's atoms, and its marks are the means around their 10% and 90% points. Its count includes its share of the bonds, so a formally empty shell has one too.", "What a shell has below the lowest energy that is counted, as in the 2s bands of N, O and F, is left out, so its count can be short.", "Energies are from the valence-band top, and states are counted down to −12 eV. A shell may have gaps between its marks, so its centre is a mean and needn't be a level. Weight in a distant band can pull a mark far out, and the centre too.", "The U lowers the filled states of the shell that it acts on and raises the empty ones, so these figures depend on its size.", "The shares of the highest filled and the lowest empty state are means over any states that are degenerate with them. Those within 0.3 eV can differ, since a flatter band nearby can outweigh that state.", "The remaining notes are on the crystal's structure and ground state.", "In our tests on oxides of divalent Mn or Ni, the gap in r²SCAN with a U was mostly too narrow, by up to 1.8 eV.", "r²SCAN+U can choose the wrong magnetic order, or give one to a crystal that really has none."], "caution": "Some of these results are doubtful; see the notes after them.", "structure": {"cell": {"a": 9.442, "b": 9.155, "c": 5.395}, "sites": [["Mn", "4c", 0, 0.1007, 0.25], ["Mn", "4c", 0, 0.7361, 0.25], ["Si", "8d", 0.2057, 0.4127, 0.0856], ["O", "8d", 0.123, 0.0914, 0.587], ["O", "8d", 0.1271, 0.258, 0.0656], ["O", "8d", 0.1504, 0.4969, 0.8308]], "relaxed_in": "r²SCAN+U (U = 1.7 eV on Mn)", "starting_structure": "a calculated one from the Alexandria database"}, "values": {"filled_shells": {"Mn 3d": {"electrons_per_atom": 5.2, "centre_eV": -2.48, "lower_mark_eV": -5.1, "upper_mark_eV": -0.4}, "Si 3p": {"electrons_per_atom": 0.9, "centre_eV": -6.07, "lower_mark_eV": -8.5, "upper_mark_eV": -3.2}, "O 2p": {"electrons_per_atom": 5.2, "centre_eV": -4.38, "lower_mark_eV": -7.5, "upper_mark_eV": -2.0}}, "shares_within_0.3_eV_of_the_valence_band_top_percent": {"Mn 3d": 56, "O 2p": 38, "Si 3p": 1, "the rest": 4}, "shares_within_0.3_eV_of_the_conduction_band_bottom_percent": {"Mn 3d": 5, "O 2p": 3, "Si 3p": 1, "the rest": 91}, "shares_of_the_highest_filled_state_percent": {"Mn 3d": 55, "O 2p": 41, "Si 3p": 1, "the rest": 3}, "shares_of_the_lowest_empty_state_percent": {"Mn 3d": 4, "O 2p": 1, "the rest": 94}}, "ground_state": {"method": "r²SCAN+U", "program": "our DFT code", "energy_above_hull_meV_per_atom": 6, "magnetic_order": "antiferromagnetic"}, "notes_on_the_results": {"notes": ["The rest of the states lies in shells that aren't named, such as most elements' outer s, or in no orbital, as between the atoms. At the conduction-band bottom it is so large that the named shells are a poor description. Most metals' empty p shells aren't projected on, so their neighbours' counts and shares take in part of that weight.", "The remaining notes are on the crystal's structure and ground state.", "The crystal lies 6 meV per atom above another structure of this formula, a measured one (COD 1544673) in space group P-1."]}, "run_times": {"this_property": ["Our DFT code, r²SCAN+U single point with density of states (40 atoms, 45 k-points, 396-point k-mesh for the density of states, spin-polarised): 3.0 min on 16 vCPUs (AMD EPYC)."]}}